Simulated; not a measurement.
{"formula": "BaCuAsSe3", "space_group": "P2_1/m", "property": "effective masses", "method": {"name": "r²SCAN+rVV10 without spin–orbit coupling or phonons, as the bare bands' conductivity masses, averaged over each edge's carriers at 300 K", "program": "The DFT code and BoltzTraP2 26.3.1"}, "notes": ["A carrier's mass is the harmonic mean over directions.", "The distance to the next band is the least at one k-point, among the states within 0.1 eV of the edge.", "Values are capped at 50 mₑ. A heavier mass is only rough, and the interpolation's noise can make it far too light.", "Coordinates of k are in the reciprocal axes of the conventional cell.", "The remaining notes are on the crystal's structure and ground state.", "r²SCAN+rVV10 puts Cu's and Ag's filled d levels too high, so such a compound's gap is typically 0.6 to 1.1 eV too narrow, and can close."], "caution": "Some of these results are doubtful; see the notes after them.", "structure": {"cell": {"a": 8.471, "b": 4.046, "c": 9.064, "beta": 106.54}, "sites": [["Ba", "2e", 0.1981, 0.25, 0.2572], ["Cu", "2e", 0.0724, 0.25, 0.5842], ["As", "2e", 0.6681, 0.25, 0.1429], ["Se", "2e", 0.1211, 0.25, 0.8702], ["Se", "2e", 0.5424, 0.25, 0.8423], ["Se", "2e", 0.7723, 0.25, 0.4605]], "relaxed_in": "r²SCAN+rVV10", "starting_structure": "a calculated one from the Alexandria database"}, "values": {"electron_mass_mₑ": 0.3, "electron_masses_by_direction_mₑ": {"along b": 0.13, "at 8° from a": 0.51, "at 8° from the normal to the ab plane": 5.5}, "electron_density_of_states_mass_mₑ": 0.65, "effective_density_of_conduction_states_at_300_K_per_cm3": 1.3e+19, "conduction_bottom_at": "zone-boundary point k = (0.5, 0, 0)", "distance_to_the_next_conduction_band_eV": 0.65, "hole_mass_mₑ": 1.2, "hole_masses_by_direction_mₑ": {"along b": 0.43, "at 7° from a": 13, "at 7° from the normal to the ab plane": "over 50"}, "hole_density_of_states_mass_mₑ": 3.6, "effective_density_of_valence_states_at_300_K_per_cm3": 1.7e+20, "valence_top_at": "Γ", "distance_to_the_next_valence_band_eV": 0.33}, "ground_state": {"method": "r²SCAN+rVV10", "program": "dft", "energy_above_hull_meV_per_atom": 99, "magnetic_order": "none"}, "notes_on_the_results": {"notes": ["Holes, whose edge lies at Γ: 0.43 mₑ along b, 13.4 at 7° from a and 61 at 7° from the normal to the ab plane, with a harmonic mean of 1.23. Their density-of-states mass, with all bands and valleys, is 3.64 mₑ. At the edge's own wavevector, the next band lies 0.50 eV lower. Among the states within 0.1 eV of the edge, that vertical distance falls to about 0.33 eV.", "The gap of these bands, 0.17 eV, is well under HSE06's with spin–orbit coupling, 0.77, so a light band's mass is probably too light."], "on_the_method": {"known_error": "These bands' gap is far from HSE06's, which our tests don't cover, and a light band's mass can then be off by a factor of two or more."}}, "run_times": {"this_property": ["r²SCAN+rVV10 single point with band energies, 6 runs (12 atoms, 72 k-points): from 10 s (bands at 56 k-points) to 26 s (bands at 261 k-points) on 16 vCPUs (AMD EPYC), summing to 2.0 min.", "BoltzTraP2, band interpolation and Boltzmann transport (12 atoms, 3 bands, 697 irreducible k-points): 26 s on 4 vCPUs (AMD EPYC).", "Together these used 34 vCPU-minutes."]}}